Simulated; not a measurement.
{"fragment": "P", "formula": "P", "face": "hexagonal MoSi₂(10-11)", "about": "Part of a network of reactions for the thermal atomic layer deposition of MoSi2 on itself. The slab was cut from the crystal at rev-vdW-DF2's lattice (a = 4.612, c = 6.600 Å), and is 6.8 Å thick, with its lowest 45% of atoms held and Si outermost. In rev-vdW-DF2 it had the lowest surface energy, by only 0.7%, of 24 endings of 6 low-index faces that aren't polar, each in its smallest cell, at chemical potentials midway between those of the film's equilibria with its two neighbouring solids. In rev-vdW-DF2's tests of this slab with Cl, CO and an adatom, a finer k-mesh than the energies' moved an energy of adsorption by up to 0.02 eV (1.5%), a wider cell (where the site was the same) by 0.02 eV (1.3%), and more held layers by 0.03 eV (2.0%), where the percentages are of those energies' mean size. The solid MoSi2 of a cycle's reactions is the usual form, against which this one's static energy is +0.028 eV an atom in rev-vdW-DF2. The film is taken to be this form of the crystal, though it may grow in another, or be amorphous.", "method": "Plane-wave PAW DFT. rev-vdW-DF2 made the structures and vibrations, from starts that learned potentials proposed, and r²SCAN+rVV10, optB88-vdW and RPBE are single points on those structures. optB88-vdW is close kin to rev-vdW-DF2, so their agreement shows little, and RPBE has no dispersion, so it binds large fragments too weakly. A star marks what is adsorbed. Each fragment is alone in its cell on a clean face, where a film that grows is crowded and rough. Energies are electronic, with no zero-point energy unless they say so. The slab is Mo18Si42, with its lowest 27 atoms held, in a cell of 1.07 nm² by 20 Å, with a dipole correction. Its k-mesh is 2×2 shifted for structures and 3×3 for energies, which are extrapolated from a Gaussian smearing of 0.2 eV. Each energy had a search for lower electronic states. rev-vdW-DF2's also tested for a magnet, and the other methods have spin only where it found one. Free molecules and solids were relaxed in rev-vdW-DF2 too, in cells and meshes of their own, and each method has one cutoff for them and the slab. Atoms count as bonded within 1.22 times the sum of their covalent radii plus 0.1 Å, and hollows of different stacking aren't told apart. Wavenumbers are with the slab held still, so by the reduced mass the stretch of a bond to one of its atoms is too low, by up to about half where that atom is much the lighter.", "search": "The learned potential PET-MAD relaxed 32 starts, which were made by docking it at random sites. Another learned potential relaxed 48 more starts. DFT relaxed 3 of the proposed structures.", "known_errors": ["Against 9 binding energies of H, O and small molecules on Ru, Rh and Ir, derived from measurements, the mean absolute error was 0.33 eV (29% of the mean size) in rev-vdW-DF2, 0.49 (43%) in r²SCAN+rVV10, 0.33 (29%) in optB88-vdW and 0.29 (25%) in RPBE. In rev-vdW-DF2, all of them were too strong. RPBE's error is mostly that of NH₃ and two alkanes, which it binds too weakly or not at all. In rev-vdW-DF2, 7 differences between them of over 0.2 eV (0.61 on average) were 25% off, and 100% had the right sign. So rev-vdW-DF2 missed our pass mark (0.2 eV and 25%, with differences under 50% off and 85% right in sign). Trends between faces are barely tested. No measured case had a halogen, a precursor or a large ligand, or was on Mo or a compound.", "No measured case had B, Si, P, a bare cluster or a C–C scission, and the error in an energy of formation grows with each atom.", "A random 75 early fragments were searched again, about three times as hard and from another seed. In rev-vdW-DF2 that found a state over 0.1 eV lower (3% of a mean formation energy) in 6 of them, by at most 0.8 eV. The larger ones among them had had about 50 to 65 starts on PET-MAD, where later ones have 112."], "formation_energy_eV": {"reaction": "PH3(g) → P* + 1.5 H2(g)", "rev-vdW-DF2": -1.3, "r²SCAN+rVV10": -1.35, "optB88-vdW": -1.18, "RPBE": -0.94, "range": "0.41 eV, 34% of their mean size (0.17 eV without RPBE)", "signs": "agree"}, "in_rev-vdW-DF2": {"bonded": "P to 1 Mo and 4 Si", "bonds_to_the_slab_Å": {"P1–Si(s)": [2.32, 2.36, 2.59, 2.65], "P1–Mo(s)": [2.72]}, "bader_charge_e": -0.86, "work_function_eV": {"clean": 5.07, "with_it": 5.06}, "d_band_centre_of_the_bonded_atoms_when_clean_eV": -0.28, "largest_move_of_a_slab_atom_Å": 0.14, "wavenumbers_cm-1": "158 222 295", "poses_and_their_eV_above_it_on_the_structures_mesh": [["P to 1 Mo and 4 Si", 0.0], ["P to 1 Mo and 2 Si", 0.28], ["P to 2 Mo and 2 Si", 0.32]], "structure_Å": "P1 0.00 0.00 0.64; Mo(s) 0.23 1.31 -1.73; Si(s) 1.14 -1.07 -1.13; Si(s) -1.97 0.05 -0.59; Si(s) 2.27 1.23 0.04; Si(s) -0.86 -2.37 0.02"}, "run_times": ["a search for a fragment's poses with the learned potential PET-MAD (61 atoms): 51 s on 16 vCPUs (AMD EPYC).", "relaxations with a learned potential, and not DFT (61 atoms): 4 s on one shared H100.", "rev-vdW-DF2 relaxation of a slab, 4 runs (60 to 61 atoms): 35 to 81 s each on 16 vCPUs (AMD EPYC, Intel Xeon).", "rev-vdW-DF2 single point on a slab, with a search for lower electronic states, 3 runs (60 to 61 atoms): 14 to 332 s each on 16 vCPUs (AMD EPYC, Intel Xeon).", "r²SCAN+rVV10 single point on a slab, with a search for lower electronic states, 2 runs (60 to 61 atoms): 48 to 54 s each on 16 vCPUs (AMD EPYC).", "optB88-vdW single point on a slab, with a search for lower electronic states, 2 runs (60 to 61 atoms): 28 to 62 s each on 16 vCPUs (Intel Xeon).", "RPBE single point on a slab, with a search for lower electronic states, 2 runs (60 to 61 atoms): 12 to 22 s each on 16 vCPUs (AMD EPYC).", "rev-vdW-DF2 force constants of an adsorbate by finite differences in the DFT code (61 atoms): 89 s on 16 vCPUs (Intel Xeon)."]}